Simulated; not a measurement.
{"formula": "MnTi2O5", "space_group": "C2/c", "property": "band gap and magnetic moments under pressure", "method": {"name": "r²SCAN+U (U = 1.7 eV on Mn and 1.4 eV on Ti), from cells of slightly less and more volume with the shape and atoms relaxed, at 0 K", "program": "dft", "known_error": "In our tests of r²SCAN on nine mostly stiff crystals without moments, the gap's dE/d ln V was on average 1.0 eV from the measured one and its dE/dP 7 meV per GPa, though a soft crystal's error per GPa can be many times that, and those tests say nothing of a magnet's slopes."}, "notes": ["The remaining notes are on the crystal's structure and ground state.", "In our tests on oxides of divalent Mn or Ni, the gap in r²SCAN with a U was mostly too narrow, by up to 1.8 eV.", "r²SCAN+U can choose the wrong magnetic order, or give one to a crystal that really has none."], "caution": "The crystal's structure or ground state is in some doubt; see the notes after the results.", "structure": {"cell": {"a": 10.017, "b": 5.297, "c": 7.09, "beta": 110.13}, "sites": [["Mn", "4a", 0, 0, 0], ["Ti", "8f", 0.1337, 0.4863, 0.2178], ["O", "4e", 0, 0.2264, 0.25], ["O", "8f", 0.0866, 0.362, 0.9434], ["O", "8f", 0.1984, 0.1801, 0.6704]], "relaxed_in": "r²SCAN+U (U = 1.7 eV on Mn and 1.4 eV on Ti)", "starting_structure": "a calculated one from the Open Quantum Materials Database"}, "values": {"gap_slope_with_pressure_meV_per_GPa": -30.3, "gap_slope_with_log_volume_eV": 5.3, "least_direct_gap_slope_with_log_volume_eV": 4.91, "log_moment_slope_with_log_volume": 0.09, "hydrostatic_bulk_modulus_GPa": 175}, "ground_state": {"method": "r²SCAN+U", "program": "dft", "energy_above_hull_meV_per_atom": 35, "band_gap_eV": 1.62, "magnetic_order": "antiferromagnetic"}, "notes_on_the_results": {"notes": ["With 2% less and more volume (steps of 0.02 in ln V), and the shape and atoms relaxed, in the same magnetic order, the pressure changes by +3.65 and −3.34 GPa, which is a bulk modulus of 175 GPa. Each 1% of volume changes a by 0.30%, b by 0.36% and c by 0.35%, and the angles too.", "The r²SCAN+U gap changes by −111 meV when squeezed and by +101 meV when stretched, so dE/d ln V is 5.30 eV and dE/dP is −30.3 meV per GPa.", "The least direct gap changes by −99 meV when squeezed and by +97 meV when stretched, so its dE/d ln V is 4.91 eV and its dE/dP is −28.1 meV per GPa.", "The integral of the spin density's size, which is 0.62 μB per atom, changes by −0.18% when squeezed and by +0.16% when stretched, so d ln m/d ln V is 0.09.", "The remaining notes are on the crystal's structure and ground state.", "Another structure of this formula, one built by analogy in space group Cmcm, lies 19 meV per atom below the crystal."]}, "run_times": {"this_property": ["r²SCAN+U relaxation in a fixed cell, 7 runs (16 atoms, 245 k-points, spin-polarised): from 28 s (1 step) to 1.8 min (6 steps) on 16 vCPUs, summing to 7.5 min.", "r²SCAN+U single point with band energies, 3 runs (16 atoms, 245 k-points, spin-polarised): from 23 s to 31 s (both of those: bands at 104 k-points) on 16 vCPUs (AMD EPYC), summing to 82 s.", "Together these used 2.4 vCPU-hours."]}}